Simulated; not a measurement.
{"formula": "Bi4V2O11", "space_group": "P-1", "property": "large polarons", "method": {"name": "r²SCAN, by Fröhlich's model and Feynman's solution of it, from the band masses, the Born charges and the vibrations at Γ", "program": "dft", "known_error": "In our tests on six simple semiconductors and halides, the electrons' coupling lay within 20% of the value that follows from measurements in five (listed by Devreese, arXiv:cond-mat/0004497) and was half of it in CuCl (whose measured phonon we took from memory), and holes, edges of d or f bands and compounds of Pb, Bi or Po weren't tested."}, "notes": ["Spin–orbit coupling is left out. Where an edge is made of the levels of Bi, other than s levels, it can change that carrier's mass severalfold, and the other values change with the mass.", "Masses are in electron masses, at the polar phonons' energy from each band edge, and α is the Fröhlich coupling. The model leaves out short-range forces, which can trap a carrier whatever its α.", "Here k is in the reciprocal vectors of the cell that is given."], "caution": "Some of these results are doubtful; see the notes after them.", "values": {"electron_frohlich_coupling": 2.88, "electron_polaron_binding_meV": 148, "electron_polaron_mass_m_e": 2.0, "hole_frohlich_coupling": 4.67, "hole_polaron_binding_meV": 248, "hole_polaron_mass_m_e": null, "mean_longitudinal_polar_phonon_meV": 50}, "structure": {"cell": {"a": 5.675, "b": 5.665, "c": 8.167, "alpha": 72.41, "beta": 86.84, "gamma": 85.68}, "sites": [["Bi", "2i", 0.2508, 0.4685, 0.6642], ["Bi", "2i", 0.2617, 0.085, 0.346], ["V", "2i", 0.2283, 0.7528, 0.0264], ["O", "1a", 0, 0, 0], ["O", "2i", 0.0168, 0.7629, 0.4939], ["O", "2i", 0.1142, 0.4876, 0.1516], ["O", "2i", 0.3386, 0.7291, 0.8324], ["O", "2i", 0.4376, 0.8053, 0.1438], ["O", "2i", 0.4877, 0.2574, 0.4879]], "relaxed_in": "r²SCAN", "starting_structure": "a calculated one from the Alexandria database"}, "ground_state": {"method": "r²SCAN", "program": "dft", "energy_above_hull_meV_per_atom": 11, "magnetic_order": "none"}, "notes_on_the_results": {"notes": ["ε∞ is 5.56 and ε₀ is 42.4, and 1/ε∞ − 1/ε₀, as a mean over directions, is 0.155. The longitudinal polar modes that screen most lie between 21 and 110 meV. One mean stands for them only roughly.", "Electrons, at the zone-boundary point k = (0.5, 0, 0): the conductivity mass is 1.1, and α uses ⟨√m⟩² = 1.1. Summed over the polar modes, α is 2.88, and with a mean phonon of 50 meV the length √(ħ/2mω) is 8.3 Å. The polaron is bound by 148 meV, and its mass is 2.0. Another valley at a point near k = (0.05, 0.5, 0.34), 0.07 eV further from the gap, is left out.", "Holes, at the zone-boundary point k = (0.5, 0, 0): the conductivity mass is 2.2, and α uses ⟨√m⟩² = 2.9. Summed over the polar modes, α is 4.67, and with a mean phonon of 50 meV the length √(ħ/2mω) is 5.1 Å. The polaron is bound by 248 meV, and its mass is 27. With the band's anisotropy, the coupling is taken to add to the polaron's mass as α = 6.81 would in a round band. By direction and band, the masses run from about 0.83 to 12 or more, so one mass stands for them only roughly. The polaron's mass counts as no value, since at so strong a coupling it rises steeply with any error in α, and the carrier may trap itself.", "The remaining notes are on the crystal's structure and ground state.", "Such an estimate is often off by about 10 meV per atom. The estimate rests on a structure that a learned potential relaxed, and DFT didn't.", "Another structure of this formula, one from the Materials Project in space group P2_1/c, lies 5 meV per atom below the crystal.", "Without spin–orbit coupling, a wide gap in r²SCAN of an oxide of Bi is typically within about 10% of the measured edge of absorption."]}, "run_times": {"this_property": ["r²SCAN DFPT Γ-point phonons, permittivity and Born charges with their ground state (17 atoms, 72 k-points, further k-points of its own for the field's response): 67 s on 16 vCPUs (AMD EPYC).", "r²SCAN DFPT Γ-point phonons with their ground state (17 atoms, 280 k-points): 4.5 min on 16 vCPUs (AMD EPYC).", "r²SCAN single point with band energies, 4 runs (17 atoms, 48 k-points): from 7 s (bands at 22 k-points) to 19 s (bands at 189 k-points) on 16 vCPUs (AMD EPYC), summing to 48 s.", "Together these used 1.7 vCPU-hours."]}}